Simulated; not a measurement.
{"formula": "CaMg3Au4", "space_group": "P4/mmm", "property": "Bader charges", "method": {"name": "r²SCAN, with Bader's analysis of the density", "program": "our DFT code", "known_error": "In our tests on over 100 crystals, our DFT code's and VASP's mean charges of an element differed by 0.01 e in the median, and by about 0.3 e at most, in perchlorates, where our DFT code's match a calculation with all the electrons."}, "notes": ["Sites are numbered by element in the order of the structure's list, and are given only where an element's atoms differ by 0.05 e or more.", "A Bader charge is not an oxidation state: in a salt it's usually smaller, and in an alloy it also counts how the atoms share the space.", "Our own script averages the atoms' charges, and gives any maximum of the density on a bond between two like atoms of a non-metal or metalloid to those atoms.", "Electrons between the atoms, as in an electride, count as an atom's unless the density has a maximum there.", "The values leave out spin–orbit coupling."], "values": {"mean_charges_e": {"Ca": 1.39, "Mg": 1.6, "Au": -1.54}, "charges_of_unlike_sites_e": {"Mg1": 1.6, "Mg2": 1.56, "Mg3": 1.63}, "mean_basin_volumes_Å3": {"Ca": 12.4, "Mg": 6.2, "Au": 30.5}}, "structure": {"cell": {"a": 4.753, "c": 6.765}, "sites": [["Ca", "1a", 0, 0, 0], ["Mg", "1b", 0, 0, 0.5], ["Mg", "1c", 0.5, 0.5, 0], ["Mg", "1d", 0.5, 0.5, 0.5], ["Au", "4i", 0, 0.5, 0.2721]], "relaxed_in": "r²SCAN", "starting_structure": "a calculated one from the Alexandria database"}, "ground_state": {"method": "r²SCAN", "program": "our DFT code", "energy_above_hull_meV_per_atom": 38, "magnetic_order": "none"}, "run_times": {"this_property": ["Our DFT code, r²SCAN single point with Bader charges (8 atoms, 576 k-points): 22 s on 4 vCPUs (AMD EPYC)."]}}